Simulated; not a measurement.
{"formula": "Mo2C", "space_group": "Pbcn", "property": "relaxed structure and ground state", "method": {"name": "r²SCAN", "program": "ABINIT 10.8.3", "in_general": "The crystal is relaxed with density functional theory in ABINIT, a plane-wave PAW code, using r²SCAN, a meta-GGA functional, with spin. DFT starts from a learned potential's guess (PET-MAD or PET-OMat) where that lies near the starting structure, and from the starting structure too where the guess goes far. A few collinear magnetic orders are tried wherever a moment survives, and the relaxation keeps the starting symmetry unless such an order lowers it. All this is at 0 K, for perfectly ordered crystals, without zero-point energy, spin–orbit coupling, a Hubbard U or long-range dispersion forces. ABINIT's PAW files are the JTH set, which was made with PBE."}, "values": {"volume_Å3_per_atom": 12.46, "density_g_per_cm3": 9.06, "formation_energy_eV_per_atom": -0.12, "band_gap_eV": 0.0, "magnetic_order": "none"}, "structure": {"cell": {"a": 4.73, "b": 6.061, "c": 5.216}, "sites": [["Mo", "8d", 0.245, 0.1218, 0.0794], ["C", "4c", 0, 0.3777, 0.25]], "relaxed_in": "r²SCAN", "starting_structure": "a calculated one from the Materials Project", "before_relaxation": {"space_group": "Pbcn", "cell": {"a": 4.729, "b": 6.053, "c": 5.21}, "sites": [["Mo", "8d", 0.2455, 0.122, 0.0795], ["C", "4c", 0, 0.3775, 0.25]]}}, "notes_on_the_results": {"notes": ["Relaxed Mo₂C: space group Pbcn, 12 atoms in the primitive cell, 12.46 Å³ per atom, 9.06 g/cm³", "Neighbours: Mo has 3 C (1 at 2.10, 1 at 2.11 and 1 at 2.13 Å) and 12 Mo at 2.87 to 3.04 Å. C has 6 Mo (2 at 2.10, 2 at 2.11 and 2 at 2.13 Å) [CMo₆ octahedron].", "Formation energy: −0.120 eV per atom, from bcc Mo (space group Im-3m) and graphite (space group P6_3/mmc).", "Magnetism: no moments. No lower state came from starting with parallel spins.", "Band gap (r²SCAN): none, so it is a metal. The density of states at the Fermi level, averaged over about 0.1 eV, is 0.51 per eV per atom."]}, "run_times": {"this_calculation": ["ABINIT, r²SCAN single point, 4 runs (12 atoms): from 2.8 min (160 k-points, light settings) to 6.9 min (160 k-points, spin-polarised, light settings) on 16 vCPUs, summing to 17 min.", "The learned potential PET-OMat, finite-difference Hessian to precondition DFT's relaxation, 2 runs (12 atoms): 9 to 11 s each on 4 vCPUs (Intel Xeon).", "ABINIT, r²SCAN relaxation, 2 runs (12 atoms): 5.5 min (300 k-points, 2 steps) and 7.6 min (150 k-points, 3 steps) on 16 vCPUs (Intel Xeon).", "ABINIT, r²SCAN single point with band energies (12 atoms, 300 k-points, bands at 148 k-points): 6.8 min on 16 vCPUs (Intel Xeon).", "Together these used 9.8 vCPU-hours."]}}